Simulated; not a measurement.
{"formula": "LiYbF4", "space_group": "I4_1/a", "property": "refractive index and optical absorption", "method": {"name": "r²SCAN by independent particles, moved to HSE06's gap, without excitons, local fields, phonons or spin–orbit coupling", "program": "dft", "known_error": "We have no test on compounds of ytterbium, and in our tests on 54 other crystals with direct gaps over 1.2 eV, it missed the refractive index measured below the gap by 3% on average."}, "notes": ["Spin–orbit coupling, which is left out, splits a partly filled f shell, and may change the gap and this spectrum markedly.", "The onsets share the error of HSE06's gap. We have no test on such magnets, and in our tests on 44 magnetic insulators of 3d metals HSE06 missed the measured gap by 0.7 eV on average.", "The remaining notes are on the crystal's structure and ground state.", "r²SCAN binds trivalent Yb too weakly, by about 0.6 eV for each Yb atom beyond its usual error, and divalent YbCl₂ by 0.4, in our tests against measurement. It also puts Yb's filled 4f levels too high, which narrows the gap of a compound of divalent Yb or closes it.", "Beside the open 4f shell of trivalent Ce, Eu or Yb, the gap in r²SCAN usually opens at the 4f levels, and was 4 to 8 times too narrow in our tests on five oxides.", "With spin–orbit coupling a gap in r²SCAN is usually too narrow, so it needn't be nearer the real one than the gap without.", "r²SCAN can choose the wrong magnetic order, or give one to a crystal that really has none."], "caution": "Some of these results are doubtful; see the notes after them.", "structure": {"origin_choice": 2, "cell": {"a": 5.114, "c": 10.562}, "sites": [["Li", "4a", 0, 0.25, 0.125], ["Yb", "4b", 0, 0.25, 0.625], ["F", "16f", 0.1691, 0.0296, 0.7921]], "relaxed_in": "r²SCAN", "starting_structure": "a measured one from the Crystallography Open Database"}, "values": {"refractive_index_at_long_wavelengths": 1.44, "electronic_permittivity": 2.07, "refractive_index_at_589_nm": 1.44, "refractive_index_at_589_nm_by_polarisation": {"across c": 1.44, "along c": 1.45}, "birefringence_at_long_wavelengths": 0.011, "birefringence_at_589_nm": 0.012, "abbe_number": 160, "onset_of_direct_absorption_at_1_per_μm_eV": 6.73, "onset_above_band_gap_eV": 0.03, "onset_of_direct_absorption_at_10_per_μm_eV": 8.52, "direct_absorption_at_589_nm_per_μm": 0, "efficiency_of_an_ideal_solar_cell_0.5_μm_thick_by_direct_absorption_percent": 0.0}, "ground_state": {"method": "r²SCAN", "program": "dft", "energy_above_hull_meV_per_atom": 0, "magnetic_order": "ferromagnetic", "kind_of_order_is_decided_in_this_method": false}, "notes_on_the_results": {"notes": ["The shift to HSE06's gap, of 5.46 eV, is probably set by d or f levels. It would then be false for the other transitions, and this spectrum far from the real one.", "Every transition is moved up by 5.46 eV, which makes the least direct gap 6.70 eV, as in HSE06. That is also its band gap.", "The transition across r²SCAN's least direct gap, at Γ, is forbidden or nearly so: its Kane energy 2|p|²/m is under 0.01 eV. No transition at that point up to 3.0 eV higher has a mean Kane energy of 1 eV.", "Some polarisation reaches 1 per μm at 6.72 eV, but from 6.83 to 7.68 eV none does, and only at 7.69 eV do they all. By axis, it is first reached at 7.69 eV across c and 6.72 eV along c. In between, the strongest absorption falls back to 0.00 per μm, at 6.97 eV.", "Up to 14 eV, the mean ε₂, smoothed, has peaks of 0.26 at 9.0 eV and 0.50 at 13.5 eV.", "The shift exceeds the gap that it corrects, so the strength of the absorption near the edge is uncertain. Where that absorption is strong, the index is uncertain too, even at long wavelengths. In a magnet one shift for all transitions is crude, and those within an ion's own shell, which colour many such crystals, are missing. r²SCAN misplaces the f levels of Yb, so the transitions from or to them are unreliable.", "A weaker band lies below the main absorption, and the onset at 1 per μm may be either's.", "The remaining notes are on the crystal's structure and ground state.", "The magnetic order is undecided, since the lowest states are too close to rank with confidence.", "The gap depends on the order: in r²SCAN and on the same k-points, another state, with opposed spins and no net moment, has a gap that is 0.05 eV wider."]}, "run_times": {"this_property": ["HSE06 single point (12 atoms, 4×4×4 k-mesh, spin-polarised): 93 s on 16 vCPUs (AMD EPYC).", "r²SCAN single point with independent-particle optics, 2 runs (12 atoms, 300 k-points, spin-polarised): 64 s (1 k-point for the optics, 26 empty bands) and 8.0 min (43 empty bands) on 4 vCPUs (AMD EPYC).", "Together these used 61 vCPU-minutes."]}}